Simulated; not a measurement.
{"formula": "Li2Mn3GaO8", "space_group": "C2/m", "property": "magnetic ordering temperature, exchange couplings and magnons", "method": {"name": "r²SCAN+U (U = 1.7 eV on Mn) fit to collinear orders' energies, with a classical Monte Carlo", "program": "The DFT code and UppASD 6.0.2", "known_error": "On oxides and fluorides with a U it was mostly too low, and came within a quarter of the measured ordering temperature for 7 of 9 in our first test but only 1 of 11 in a second, where it gave 0.1 to 2 times the measured one, and it was far too high for a ferromagnetic iodide."}, "notes": ["The couplings are from the energies of collinear orders, with the relaxed crystal held. 25 runs were made, in cells of up to 28 atoms. The k-meshes have 64 to 125 points.", "The magnons are from linear spin-wave theory without anisotropy.", "The Curie–Weiss temperature is much rougher than an ordering temperature, and can have the wrong sign where couplings compete.", "A coupling's neighbours are the number of such pairs that an atom of its first site has, on average.", "With a U the couplings and magnons may still be too strong. Classical spins order too low, which can hide that in the temperature.", "An element's sites are numbered as they come in the structure.", "The remaining notes are on the crystal's structure and ground state.", "In our tests on oxides, the gap in r²SCAN with a U missed measured ones by 0.5 eV on average, and was about as often too wide as too narrow.", "r²SCAN+U can choose the wrong magnetic order, or give one to a crystal that really has none."], "values": {"neel_temperature_K": 84, "mean_field_temperature_K": 153, "curie_weiss_temperature_K": 140, "model_keeps_the_order": true, "magnon_bandwidth_meV": 37, "fastest_magnon_speed_km_per_s": 1.9, "slowest_magnon_speed_km_per_s": 0.79, "mean_spins_with_what_they_induce_μB": {"Mn1": 4.0, "Mn2": 3.0}, "chief_couplings": [{"pair": "Mn2–Mn2", "distance_Å": 2.86, "neighbours": 2, "spins": "parallel", "J_meV": 6.9}, {"pair": "Mn2–Mn2", "distance_Å": 5.06, "neighbours": 2, "spins": "opposed", "J_meV": -0.43}, {"pair": "Mn2–Mn2", "distance_Å": 5.19, "neighbours": 2, "spins": "parallel", "J_meV": -0.19}, {"pair": "Mn2–Mn2", "distance_Å": 5.71, "neighbours": 2, "spins": "parallel", "J_meV": -1.7}, {"pair": "Mn2–Mn2", "distance_Å": 5.81, "neighbours": 2, "spins": "opposed", "J_meV": -0.5}, {"pair": "Mn2–Mn2", "distance_Å": 5.93, "neighbours": 2, "spins": "parallel", "J_meV": -0.31}, {"pair": "Mn1–Mn2", "distance_Å": 2.96, "neighbours": 4, "spins": "parallel", "J_meV": 10.4}, {"pair": "Mn1–Mn2", "distance_Å": 4.98, "neighbours": 4, "spins": "opposed", "J_meV": -0.26}, {"pair": "Mn1–Mn2", "distance_Å": 5.01, "neighbours": 4, "spins": "parallel", "J_meV": 0.6}, {"pair": "Mn1–Mn1", "distance_Å": 5.78, "neighbours": 2, "spins": "opposed", "J_meV": -0.5}, {"pair": "Mn1–Mn1", "distance_Å": 5.81, "neighbours": 4, "spins": "opposed", "J_meV": 0.31}, {"pair": "Mn1–Mn1", "distance_Å": 5.93, "neighbours": 4, "spins": "parallel", "J_meV": 1.1}]}, "structure": {"cell": {"a": 10.114, "b": 5.714, "c": 5.784, "beta": 123.23}, "sites": [["Li", "4i", 0.3869, 0, 0.1331], ["Mn", "2a", 0, 0, 0], ["Mn", "4f", 0.25, 0.25, 0.5], ["Ga", "2c", 0, 0, 0.5], ["O", "4i", 0.2373, 0, 0.7109], ["O", "4i", 0.259, 0, 0.2928], ["O", "8j", 0.0238, 0.2275, 0.2681]], "relaxed_in": "r²SCAN+U (U = 1.7 eV on Mn)", "starting_structure": "a calculated one from the Materials Project"}, "ground_state": {"method": "r²SCAN+U", "program": "dft", "energy_above_hull_meV_per_atom": 5, "magnetic_order": "antiferromagnetic"}, "notes_on_the_results": {"notes": ["They are fitted to E = −Σ J e·e over pairs of unit vectors, so a positive J favours parallel spins. There are 16 couplings, out to 5.9 Å, which take in those of longer bonds. Of the couplings, 4 are too small to tell from none, and taken as none. The fit misses the energies by 0.15 meV per spin, where those energies span 30 meV per spin.", "All of one atom's couplings add up to: Mn1 +48.8, Mn2 +33.7 meV. In such a sum each counts as positive where it favours this order. In the model, parallel spins lie 1.9 meV per spin above this order, with the structure held.", "In the model this order is stable against every small turn, so no spiral, canting or other order lies lower.", "With the same couplings, quantum spins that all had one S would have mean-field and Curie–Weiss temperatures (S + 1)/S times as large as these classical ones. But the model's moments differ in size, and if the real spins do too, no such factor holds."]}, "run_times": {"this_property": ["r²SCAN+U single point, 23 runs (spin-polarised): from 7 s to 59 s (both of those: 28 atoms, 64 k-points) on 16 vCPUs, summing to 11 min.", "r²SCAN+U single point, 2 runs (14 atoms, 5×5×5 k-mesh, spin-polarised): 26 to 35 s each on 4 vCPUs (Intel Xeon).", "UppASD, classical Heisenberg Monte Carlo temperature scan with the model's ground state and spin waves (6 spins and 58 couplings per cell, supercells of some thousands of spins): 22 s on 16 vCPUs (Intel Xeon).", "Together these used 3.0 vCPU-hours."]}}